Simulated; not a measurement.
{"formula": "La6RuIr2Pd", "space_group": "R3", "property": "electric field gradients and quadrupole couplings", "method": {"name": "r²SCAN", "program": "our DFT code", "known_error": "These runs use's own PAW data, which differ from the ground state's."}, "notes": ["The gradients are for atoms at rest. Vzz is the tensor's principal value of largest size. A coupling is the size of eQVzz/h, for the isotope's tabulated quadrupole moment Q (Stone, IAEA, INDC(NDS)-0833, 2021). A site's number counts its element's sites in the structure's order.", "Spin–orbit coupling is left out, which can move the gradients at and beside Ir. In our tests it moved some heavy elements' by next to nothing, and Bi's in Bi₂Se₃ by over half."], "caution": "Some of these results are doubtful; see the notes after them.", "values": {"sites": {"La1": {"Vzz_1e21_V_per_m2": -7.98, "asymmetry": 0.91, "isotope": "139La", "quadrupole_coupling_size_MHz": 39.8, "highest_NQR_line_MHz": 7.76}, "La2": {"Vzz_1e21_V_per_m2": 6.76, "asymmetry": 0.59, "isotope": "139La", "quadrupole_coupling_size_MHz": 33.7, "highest_NQR_line_MHz": 6.95}, "Ru": {"Vzz_1e21_V_per_m2": -5.29, "asymmetry": 0.0, "isotope": "101Ru", "quadrupole_coupling_size_MHz": 58.8, "highest_NQR_line_MHz": 17.6}, "Ir1": {"Vzz_1e21_V_per_m2": -13.2, "asymmetry": 0.0, "Vzz_axis": "along c (towards a neighbouring Pd)", "isotope": "191Ir", "quadrupole_coupling_size_MHz": 260, "highest_NQR_line_MHz": 130}, "Ir2": {"Vzz_1e21_V_per_m2": -12.0, "asymmetry": 0.0, "Vzz_axis": "along c (towards a neighbouring Ru)", "isotope": "191Ir", "quadrupole_coupling_size_MHz": 238, "highest_NQR_line_MHz": 119}, "Pd": {"Vzz_1e21_V_per_m2": -6.84, "asymmetry": 0.0, "isotope": "105Pd", "quadrupole_coupling_size_MHz": 109, "highest_NQR_line_MHz": 32.8}}}, "structure": {"cell": {"a": 7.235, "c": 19.87}, "sites": [["La", "9b", -0.0014, 0.6537, 0], ["La", "9b", 0.0009, 0.3435, 0.1713], ["Ru", "3a", 0, 0, 0.5886], ["Ir", "3a", 0, 0, 0.2476], ["Ir", "3a", 0, 0, 0.752], ["Pd", "3a", 0, 0, 0.0884]], "relaxed_in": "r²SCAN", "starting_structure": "a calculated one from the Alexandria database"}, "ground_state": {"method": "r²SCAN", "program": "our DFT code", "energy_above_hull_meV_per_atom": 39, "magnetic_order": "none"}, "notes_on_the_results": {"notes": ["By Löwdin's projections in our DFT code, Ir1's d orbitals hold 8.14 electrons, and dxy + dx²−y² − (dxz + dyz)/2 − dz² is +0.02, with z along the axis of Vzz; Ir2's d orbitals hold 8.12 electrons, and dxy + dx²−y² − (dxz + dyz)/2 − dz² is +0.06, with z along the axis of Vzz. These counts move charge from anions to cations, so they compare only between sites with like neighbours, and to about 0.03 electron. A positive imbalance makes Vzz more positive, but uneven p orbitals, which aren't counted, often outweigh it.", "The gradient at Pd is what is left of large parts that cancel. In our repeats of gradients over 0.3 × 10²¹ V/m² that passed our other checks, our DFT code's and VASP's sizes differed by over a quarter at 3 of 36 sites of Pd.", "The gradient at Ir1 and Ir2 is less sure than the known error says.", "At La1, La2, Ru and Pd, a coarser mesh of k-points may change the gradient by up to a quarter, or by 0.04 × 10²¹ V/m² where it is small.", "Where the asymmetry is near 1, Vzz's sign and axis say little."]}, "run_times": {"this_property": ["Our DFT code, r²SCAN single point with electric field gradients (10 atoms, 12×12×12 k-mesh): 7.6 min on 16 vCPUs (Intel Xeon).", "Our DFT code, r²SCAN single point with electric field gradients on a coarser k-mesh as a check (10 atoms, 9×9×9 k-mesh): 4.6 min on 4 vCPUs (Intel Xeon).", "Our DFT code, r²SCAN single point (10 atoms, 7×7×7 k-mesh): 23 s on 16 vCPUs (AMD EPYC).", "Together these used 2.4 vCPU-hours."]}}